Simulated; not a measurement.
{"formula": "La4RhAsTe2", "space_group": "P2/m", "property": "relaxed structure and formation energy", "method": {"name": "r²SCAN+rVV10", "program": "dft", "known_error": "On compounds with a large volume per atom in our tests, it missed measured formation enthalpies by 0.06 eV per atom and volumes by 1.7% on average. Its competing phases and elements may have used any of our builds. Put on one zero, their energies agreed within 0.13 meV per atom in nine of ten, but about one magnetic run in fifty ended in another state."}, "notes": ["A learned potential took the relaxation's first steps, and DFT finished it. No distortion of lower symmetry was looked for, except any that an order of spins or orbitals brings, so the crystal may be unstable against one.", "The values with spin–orbit coupling rest on a further run, with no atom moved and the spins started along c. All the others leave it out.", "The hull is built from a list of measured and predicted phases of these elements, in the same method. Most of those were relaxed by a learned potential and then loosely by DFT, which in a few left the potential's cell as it was.", "In our tests the cohesive energies of 22 transition metals missed by 0.4 eV per atom on average, and a compound carries its elements' errors in proportion.", "The states at the Fermi level are averaged over about 0.1 eV.", "A label such as La1 counts that element's sites, in the structure's order.", "The formation energy is relative to double hcp La, fcc Rh, grey As and trigonal Te.", "Our list of phases has no other structure of this formula, so none was compared."], "caution": "Some of these results are doubtful; see the notes after them.", "values": {"formation_energy_eV_per_atom": -1.545, "energy_above_hull_meV_per_atom": 64, "cohesive_energy_eV_per_atom": 5.4, "band_gap_eV": 0.0, "states_at_fermi_level_per_eV_per_atom": 0.71, "unenhanced_sommerfeld_coefficient_mJ_per_K2_per_mol_of_atoms": 1.68, "density_g_per_cm3": 6.6, "volume_Å3_per_atom": 31.1, "magnetic_order": "ferromagnetic", "kind_of_order_is_decided_in_this_method": false, "net_moment_μB_per_formula_unit": 0.41, "formation_energy_with_spin_orbit_eV_per_atom": -1.542, "band_gap_with_spin_orbit_eV": 0.0, "states_at_fermi_level_with_spin_orbit_per_eV_per_atom": 0.71, "dimensions_of_bonding": 3, "is_polar": false, "nearest_neighbours_Å": {"La–Rh": 2.81, "La–As": 3.0, "La–Te": 3.24}, "neighbours": {"La1": "1 Rh at 2.81 Å, 2 As at 3.07 Å, 3 Te (2 at 3.29 and 1 at 3.42 Å) and 2 La at 4.04 Å", "La2": "1 As at 3.00 Å, 2 Rh at 3.03 Å, 3 Te (1 at 3.24 and 2 at 3.30 Å) and 2 La at 4.04 Å", "Rh": "6 La (2 at 2.81 and 4 at 3.03 Å) [octahedron]", "As": "6 La (2 at 3.00 and 4 at 3.07 Å)", "Te1": "6 La (2 at 3.24 and 4 at 3.29 Å)", "Te2": "6 La (4 at 3.30 and 2 at 3.42 Å)"}, "lowest_mixture_of_other_formulas": [{"formula": "La3AsTe2", "space_group": "C2/m", "share_of_atoms": 0.75, "formation_energy_eV_per_atom": -1.887, "structure_is_from": "Alexandria"}, {"formula": "LaRh", "space_group": "P6_3/mmc", "share_of_atoms": 0.25, "formation_energy_eV_per_atom": -0.777, "structure_is_from": "Alexandria"}], "energy_above_that_mixture_meV_per_atom": 64}, "structure": {"cell": {"a": 7.603, "b": 4.369, "c": 7.851, "beta": 107.44}, "sites": [["La", "2m", 0.2412, 0, 0.7894], ["La", "2n", 0.2389, 0.5, 0.2211], ["Rh", "1a", 0, 0, 0], ["As", "1e", 0.5, 0.5, 0], ["Te", "1f", 0, 0.5, 0.5], ["Te", "1g", 0.5, 0, 0.5]], "relaxed_in": "r²SCAN+rVV10", "before_relaxation": {"source": "a calculated one from the Alexandria database", "space_group": "P2/m", "cell": {"a": 7.655, "b": 4.372, "c": 7.877, "beta": 107.94}, "sites": [["La", "2m", 0.2482, 0, 0.7835], ["La", "2n", 0.2344, 0.5, 0.2173], ["Rh", "1a", 0, 0, 0], ["As", "1e", 0.5, 0.5, 0], ["Te", "1f", 0, 0.5, 0.5], ["Te", "1g", 0.5, 0, 0.5]]}}, "notes_on_the_results": {"notes": ["Through its 2 As and 3 Te, La1 shares edges with 8 La, and corners with 9 La (La–As/Te–La 81 to 180°). Through its 1 As and 3 Te, La2 shares edges with 5 La, and corners with 10 La (La–As/Te–La 81 to 180°). That count leaves out Rh.", "The magnetic order is undecided, since a rougher run with opposed spins, which are slight within the atomic spheres, ended near or below parallel spins and wasn't followed up. DFT often gives a metal weak moments that the real one lacks, so this one's may not be real."]}, "run_times": {"relaxation_and_ground_state": ["The learned potential PET-MAD, first guess at the structure, which DFT may not use (8 atoms): 14 s on 4 vCPUs (AMD EPYC).", "r²SCAN+rVV10 single point, 2 runs (8 atoms): 20 s (36 k-points, spin-polarised) and 20 s (140 k-points, light settings) on 4 vCPUs (AMD EPYC).", "r²SCAN+rVV10 single point, 9 runs (spin-polarised): from 12 s to 31 s (both of those: 8 atoms, 140 k-points, light settings) on 16 vCPUs, summing to 2.8 min.", "r²SCAN+rVV10 relaxation, 2 runs (8 atoms, 144 k-points, spin-polarised): 63 s (6 steps) and 69 s (7 steps) on 16 vCPUs (AMD EPYC).", "r²SCAN+rVV10 single point with band energies (8 atoms, 384 k-points, bands at 270 k-points, spin-polarised): 2.0 min on 16 vCPUs (AMD EPYC).", "r²SCAN+rVV10 single point with density of states (8 atoms, 80 k-points, 640-point k-mesh for the density of states, spin-polarised): 36 s on 16 vCPUs (AMD EPYC).", "r²SCAN+rVV10+SOC single point with density of states (8 atoms, 80 k-points, 640-point k-mesh for the density of states): 84 s on 16 vCPUs (AMD EPYC).", "Together these used 2.4 vCPU-hours."]}}